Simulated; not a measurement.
{"formula": "Ti3AtCl7", "space_group": "P1", "property": "magnetic ground state among collinear orders", "method": {"name": "r²SCAN+U+rVV10 (U = 1.4 eV on Ti)", "program": "dft", "known_error": "On oxides and halides with a U in our tests, it told rightly whether a magnet has a net moment or is an antiferromagnet in 158 of 184, missed measured ordered moments by 0.3 μB on average, and gave an order to 10 of 11 that really have none."}, "notes": ["The moments are spins alone, and a site's is that within a sphere whose radius is about 0.4 of its atom's shortest bond.", "A label such as Ti1 counts that element's sites, in the structure's order.", "The values with spin–orbit coupling rest on a further run, with no atom moved and the spins started along c. All the others leave it out.", "Nearly all the compounds of At from which the hull is built are copies of like elements' compounds, so a missing competing phase is likelier than usual.", "Spin–orbit coupling, left out unless a result names it, is strong in At. In our r²SCAN tests it raised four astatides' formation energies by 0.2 eV per At atom, lowered KAtF₄'s by as much, and narrowed the astatides' gaps by up to 0.9 eV.", "In our tests on five chlorides and bromides, the gap in r²SCAN with a U was up to 1.5 eV too narrow.", "With a U, an order of the d orbitals can distort a crystal far more than it really does."], "caution": "Some of these results are doubtful; see the notes after them.", "structure": {"cell": {"a": 6.405, "b": 7.191, "c": 7.269, "alpha": 61.33, "beta": 89.24, "gamma": 89.58}, "sites": [["Ti", "1a", 0, 0, 0], ["Ti", "1a", 0.0018, 0.5062, 0.484], ["Ti", "1a", 0.0064, 0.0193, 0.4906], ["At", "1a", 0.6881, 0.1772, 0.6697], ["Cl", "1a", 0.1986, 0.3324, 0.8147], ["Cl", "1a", 0.2101, 0.8543, 0.824], ["Cl", "1a", 0.2226, 0.3437, 0.3313], ["Cl", "1a", 0.2332, 0.8406, 0.3187], ["Cl", "1a", 0.7917, 0.6772, 0.166], ["Cl", "1a", 0.7952, 0.1586, 0.1674], ["Cl", "1a", 0.799, 0.6891, 0.6323]], "relaxed_in": "r²SCAN+U+rVV10 (U = 1.4 eV on Ti)", "starting_structure": "a guess, made by putting other elements into another crystal's structure, with its cell estimated from like compounds, by learned potentials and a fit to DFT's volumes"}, "values": {"magnetic_order": "antiferromagnetic", "kind_of_order_is_decided_in_this_method": null, "net_moment_μB_per_formula_unit": 0.0, "site_moments_μB": {"Ti1": [0.88, -0.88], "Ti2": [0.98, -0.98], "Ti3": [1.3, -1.3], "At": [0.03, -0.03]}, "with_spin_orbit": {"sizes_of_spin_moments_μB": {"Ti": {"from": 0.89, "to": 1.31}}}, "without_it_on_the_same_k_points": {"sizes_of_spin_moments_μB": {"Ti": {"from": 0.88, "to": 1.3}}}, "list_of_orders_from_another_structure_or_filling": [{"order": "spins opposed in 2/3 of the Ti–Ti pairs at 3.58 Å, none at 3.67 Å and none at 6.44 Å", "energy_meV_per_magnetic_atom": -11.3}, {"order": "spins opposed in 2/3 of the Ti–Ti pairs at 3.58 Å, 2/3 at 3.67 Å and none at 6.44 Å", "energy_meV_per_magnetic_atom": -9.0}, {"order": "the ground state's order (spins opposed in none of the Ti–Ti pairs at 3.58 Å, 2/3 at 3.67 Å and none at 6.44 Å)", "energy_meV_per_magnetic_atom": -3.9}, {"order": "spins opposed in none of the Ti–Ti pairs at 3.58 Å, 2/3 at 3.67 Å and all at 6.44 Å", "energy_meV_per_magnetic_atom": -3.6}, {"order": "parallel spins", "energy_meV_per_magnetic_atom": 0}]}, "ground_state": {"method": "r²SCAN+U+rVV10", "program": "dft", "energy_above_hull_meV_per_atom": 8}, "notes_on_the_results": {"notes": ["By their coarse meshes of k-points, the list's energies can be several meV off.", "The runs in the list of orders had another structure, spin state or filling of the orbitals than the ground state, so their energies don't measure the coupling of its spins.", "The crystal's relaxation began in space group P3m1 with 11 atoms in the primitive cell, and didn't keep that symmetry.", "Spins are parallel out to 3.48 Å, and opposed in all of the Ti1–Ti2 pairs at 3.61 Å and in none of the Ti1–Ti3 pairs at 3.64 Å. The spins form (010) layers 3.2 Å apart, two up and two down.", "This is the lowest state found from 21 collinear starts. The list's distances and energies, per Ti, are from rougher runs with fewer k-points, on one structure close to the final one. With the two compared states relaxed and with the full k-points, this state lies 3.7 meV per Ti below parallel spins. The order that is lowest in the list ends 4.7 meV per Ti above this one. The list leaves out further states.", "Parallel spins end 314 meV per Ti lower from a later start than from their first one, which may come from another structure, other moments or another filling of the orbitals.", "The electrons with a U may settle in several states, and this is the lowest that a search found in this cell. The orbitals with a U have less symmetry than the starting structure, and the atoms were free to follow."]}}